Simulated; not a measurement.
{"formula": "Mn3Zr3S8", "space_group": "R-3m", "property": "magnetic ground state among collinear orders", "method": {"name": "r²SCAN", "program": "dft", "known_error": "On metals of V to Ni other than oxides and halides in our tests, it told rightly whether a magnet has a net moment or is an antiferromagnet in 82 of 96, made strong magnets' net moments 14% too large on average, and gave moments to 13 of 22 that have no magnetic order. Its competing phases and elements may have used any of our builds. Put on one zero, their energies agreed within 0.13 meV per atom in nine of ten, but about one magnetic run in fifty ended in another state."}, "notes": ["The moments are spins alone, and a site's is that within a sphere whose radius is about 0.4 of its atom's shortest bond.", "A label such as Mn1 counts that element's sites, in the structure's order.", "Moments that are too large can reverse the polarisation's sign, as they do in iron.", "In our tests r²SCAN made most magnetic metals' net moments too large, a few by over half. A weak moment can be several times too large, and even a large one may not be real.", "Without a U, r²SCAN can turn an insulating sulfide or selenide with moments into a metal, as r²SCAN did GaV₄S₈ in our tests, though most such metals had no gap in HSE06 either."], "caution": "Some of these results are doubtful; see the notes after them.", "values": {"magnetic_order": "ferrimagnetic", "kind_of_order_is_decided_in_this_method": true, "net_moment_μB_per_formula_unit": 3.78, "magnetisation_T": 0.15, "site_moments_μB": {"Mn1": -4.29, "Mn2": 4.06, "Zr": -0.13}, "spin_polarisation_at_fermi_level_percent": -12, "list_of_orders": [{"order": "the ground state's order (spins opposed in all of the Mn1–Mn2 pairs at 4.36 Å and none of the Mn2–Mn2 pairs at 4.64 Å)", "energy_meV_per_magnetic_atom": -53}, {"order": "spins opposed in all of the Mn1–Mn2 pairs at 4.36 Å and all of the Mn2–Mn2 pairs at 4.64 Å", "energy_meV_per_magnetic_atom": -40}, {"order": "spins opposed in 2/3 of the Mn1–Mn2 pairs at 4.36 Å and none of the Mn2–Mn2 pairs at 4.64 Å", "energy_meV_per_magnetic_atom": -22}, {"order": "parallel spins", "energy_meV_per_magnetic_atom": 0}]}, "structure": {"cell": {"a": 7.415, "c": 18.555}, "sites": [["Mn", "3a", 0, 0, 0], ["Mn", "6c", 0, 0, 0.3765], ["Zr", "9d", 0.5, 0, 0.5], ["S", "6c", 0, 0, 0.247], ["S", "18h", 0.1587, 0.8413, 0.0846]], "relaxed_in": "r²SCAN", "starting_structure": "a calculated one from the Alexandria database"}, "ground_state": {"method": "r²SCAN", "program": "dft", "energy_above_hull_meV_per_atom": 31}, "notes_on_the_results": {"notes": ["By their coarse meshes of k-points, the list's energies can be several meV off.", "The polarisation is averaged over about 0.1 eV, and is negative since it favours the minority spin.", "Spins are opposed in all of the Mn1–Mn2 pairs at 4.36 Å and in none of the Mn2–Mn2 pairs at 4.57 Å.", "This is the lowest state found from ten collinear starts. The list's distances and energies, per Mn, are from rougher runs with fewer k-points, on the structure relaxed from parallel spins. With the two compared states relaxed and with the full k-points, this state lies 56 meV per Mn below parallel spins. The list leaves out further states, from −22 up."]}}